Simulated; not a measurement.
{"reaction": "[Co(H₂O)₆]²⁺ + C₂H₃O₂⁻ ⇌ [Co(C₂H₃O₂)(H₂O)₅]⁺ + H₂O", "what": "Binding of C₂H₃O₂⁻, to give Co(II) with 1 × acetate, at a net charge of +1", "ligand": {"name": "acetate", "as_a_neutral_molecule": "C₂H₄O₂", "SMILES_without_its_movable_protons,_and_with_its_donors_numbered": "[O-:1]C(C)=[O:2]"}, "about": "An equilibrium in water at 25 °C and infinite dilution, of the sort that decides what wet etches, cleans and polishes dissolve and keep in solution. A complex here has one central atom, and is given in its lowest form found, with whatever number of bound waters that has. Ions and ligands are crossed to fill series, so many of these species would really precipitate, polymerise or react further, or form too slowly to be seen, and none of that is considered.", "series": ["Binding of C₂H₃O₂⁻, to give M(II) with 1 × acetate, at a net charge of +1", "Binding of L, with a charge of −1, to give Co(II) with 1 × L, at a net charge of +1", "Binding of C₂H₃O₂⁻, to give Co(II) with n × acetate, at a net charge of +2 − n"], "method": {"solvent": "There are two models of the water, both inside a continuum. The fuller one gives each solute 12 explicit outer waters, beyond any that are bound to its centre. The other has no outer waters. The continuum has no hydrogen bonds, and hydrates small or highly charged ions too weakly, so without outer waters a reaction that neutralises charge is often too favourable by many powers of ten.", "structures": "The learned potential OrbMol-v2, with a cheap continuum and corrections from DFT, searched the number of bound waters, the donors, the protons' places, the shape and the conformation. The lowest forms were then relaxed in B3LYP-D4 by PySCF, in C-PCM water with SMD's radii, with def2-SVP on H to F, def2-TZVP on heavier atoms (less the main groups' f functions), and diffuse functions on N, chalcogens and halogens. They were ranked by their free energy in ωB97M-V, the main method, less 8 kJ/mol for each bound water, which is our estimate of its gain from outer waters. The lowest was given outer waters, as were any close second and any likely form with one or two more bound waters, which may last only among outer ones. The lowest of those was then taken, by that method and the potential's vibrations, or by DFT's own where those were in doubt. It's used in every method. The model with no outer waters uses the form from which that cluster was begun, which needn't be its own lowest. Except under its clusters, a species is described below as it is with no outer waters.", "outer_waters": "The learned potential searched about 250 arrangements of the outer waters on that form, and B3LYP-D4 relaxed the whole of the likeliest cluster in which the solute keeps its protons and ligands. Its vibrations are from one-sided differences of DFT's forces, less the potential's estimate of their anharmonic error. A solute X has the chemical potential of X(H₂O)₁₂, less that of (H₂O)₁₂ at a twelfth of the liquid's concentration. One minimum so stands for the liquid's many arrangements. Bound waters may come off as it relaxes, which leaves more than 12 outer ones, and those further ones are subtracted at water's own chemical potential. The solute's conformation isn't searched again among the waters, so it may keep an inner hydrogen bond that they would really open. A free ligand, or an ion with only water's ligands, usually has the mean of two or three independent searches. Any CCSD(T) value with outer waters is ωB97M-V's, plus what CCSD(T) changes in the reaction without them, in which each proton is for this counted as H₃O⁺ less H₂O. There is none if a species has another form among the waters.", "free_energies": "All methods share the terms for nuclear motion: a rigid rotor with B3LYP-D4's unscaled harmonic vibrations, from differences of its forces, with Grimme's free-rotor entropy for modes under about 100 cm⁻¹. Small imaginary wavenumbers, which waters' nearly free turns often give, count as real. The terms include the spin's multiplicity and the symmetry number, which for a complex and its clusters is that of its donors on the nearest ideal polyhedron, halved if it's chiral and its ligand isn't. A linear complex has the whole molecule's, if that is larger. Other forms, conformers and orbital degeneracy aren't counted. Solutes are at 1 mol/L, and water is the pure liquid.", "energies": "Final energies are single points by PySCF, in the def2-TZVPD basis with density fitting, in SMD's continuum of water at 25 °C, with SMD18's radii for Br and I and at least 2 Å for each metal. Elements past Kr have def2's scalar-relativistic core potentials, and there is no other relativity, no spin–orbit coupling and no counterpoise correction. The second continuum is C-PCM, with 1.2 times the van der Waals radii (1.32 Å for H, and at least 2.4 Å for metals) and no surface tensions. The values in a vacuum are on the same structures. There most ions with two or more negative charges don't bind their last electrons, which only the basis holds in. Open shells are unrestricted. Several fillings of the centre's open shell were tried where its levels lie close.", "water": "With outer waters, a water molecule's chemical potential is the step from (H₂O)₁₂ to (H₂O)₁₃, by the means of about 16 searches of each. Without them, it's that of one molecule in the continuum, at 55.34 mol/L.", "properties": "Charges, spins and Wiberg's bond orders are of ωB97M-V's orbitals in SMD, in intrinsic atomic orbitals that are built on the free atoms' Hartree–Fock orbitals. The frontier levels are that calculation's too, where the lowest empty one is often a diffuse state, and the dipole is about the centre of mass.", "tests": "Of 464 species that were searched again with twice the starts, 13 came out over 14 kJ/mol lower with outer waters, which is 2.5 powers of ten in a constant, and 13 as much higher. The largest fall was 25 kJ/mol. Of 925 searches of outer waters on ions that had several, 1 ended over 25 kJ/mol above their middle one, or the lower of two. Such a stray is left out, but wouldn't be noticed in a complex with a ligand, which nearly always has only one. In 189 reactions with no outer waters, ωB97M-V/def2-QZVPPD was 2.9 kJ/mol from the main method on average (4.2% of their free energies' mean size). In 189 reactions with no outer waters, ωB97M-V by Psi4 was 0.9 kJ/mol from the main method on average (1.3% of their free energies' mean size).", "runs": "The runs below include those on rival forms, whose warnings needn't apply to the forms that are used."}, "results": [{"model": "with 12 outer waters", "equation": "[Co(H₂O)₆]²⁺ + C₂H₃O₂⁻ ⇌ [Co(C₂H₃O₂)(H₂O)₅]⁺ + H₂O", "known_error": "Against 553 binding constants that were measured, or follow from measured constants, ωB97M-V's values with 12 outer waters were 2.5 powers of ten off on average (50% of their mean size), with a mean error of +1.8. The other methods' average misses were: PBE0-D3(BJ) 3.3, r²SCAN-D4 2.9, CCSD(T) 2.5 (on 131). Between like-charged cases that differ only in the ion or the ligand, the 2741 changes were off by 67% of their measured mean size, and 92% of the 1754 of a power of ten or more had the right sign. Within one oxidation state, the 2708 changes were off by 67% of their measured mean size, and 92% of the 1736 of a power of ten or more had the right sign. The check of ωB97M-V, whose marks were 2 powers of ten, 50% and 85%, was missed. For the 270 with a ligand that we class, like this one, as binding by one donor, the mean error was +0.3, with a standard deviation of 1.9. For the 137 with this case's charges, the mean error was +1.3, with a standard deviation of 2.0. For the 52 with this ion, the mean error was +2.8, with a standard deviation of 2.4. For the 17 with this ligand, the mean error was +0.6, with a standard deviation of 1.3.", "scatter": "Independent searches of one solute's outer waters scatter by about 6 kJ/mol, which here is a standard deviation of about 1.3 in the value.", "log₁₀ K of binding": {"ωB97M-V": 2.6, "PBE0-D3(BJ)": 2.9, "r²SCAN-D4": 2.8}, "agreement": "The 3 methods agree in sign, and span 0.3, or 12% of ωB97M-V's value. They share the structures and the model of the water, whose errors aren't in that spread."}, {"model": "with no outer waters", "equation": "[Co(H₂O)₆]²⁺ + C₂H₃O₂⁻ ⇌ [Co(C₂H₃O₂)(H₂O)₅]⁺ + H₂O", "known_error": "Against 553 binding constants that were measured, or follow from measured constants, ωB97M-V's values with no outer waters were 9.3 powers of ten off on average (185% of their mean size), with a mean error of +9.3. The other methods' average misses were: PBE0-D3(BJ) 10.0, r²SCAN-D4 10.1, LC-ωPBE-D3(BJ) 10.4, CCSD(T) 9.1 (on 188). Between like-charged cases that differ only in the ion or the ligand, the 2741 changes were off by 121% of their measured mean size, and 93% of the 1754 of a power of ten or more had the right sign. Within one oxidation state, the 2708 changes were off by 120% of their measured mean size, and 93% of the 1736 of a power of ten or more had the right sign. The check of ωB97M-V, whose marks were 2 powers of ten, 50% and 85%, was missed. For the 270 with a ligand that we class, like this one, as binding by one donor, the mean error was +6.9, with a standard deviation of 5.1. For the 137 with this case's charges, the mean error was +7.7, with a standard deviation of 4.2. For the 52 with this ion, the mean error was +7.8, with a standard deviation of 5.1. For the 17 with this ligand, the mean error was +5.8, with a standard deviation of 2.4.", "log₁₀ K of binding": {"ωB97M-V": 7.4, "PBE0-D3(BJ)": 7.7, "r²SCAN-D4": 8.4, "LC-ωPBE-D3(BJ)": 7.3}, "agreement": "The 4 methods agree in sign, and span 1.1, or 15% of ωB97M-V's value. They share the structures and the model of the water, whose errors aren't in that spread.", "in_another_continuum": {"ωB97M-V in C-PCM": 12.3}}], "free_energy's_parts_kJ_per_mol": {"ωB97M-V energy in a vacuum": -891.4, "ωB97M-V SMD solvation": 831.5, "B3LYP-D4 nuclear motion, with spin and symmetry": 17.7, "total with no outer waters": -42.2, "ωB97M-V change to the model with outer waters": 27.3, "total with 12 outer waters": -14.9}, "species": [{"species": "[Co(H₂O)₆]²⁺", "spin": "quartet", "spins_tried": ["quartet"], "ωB97M-V_⟨S²⟩": 3.754, "coordination_number": 6, "shape": "octahedral", "bonds_to_the_centre": [{"donor": "H₂O", "B3LYP-D4_lengths_Å": [2.112, 2.113, 2.113, 2.126, 2.126, 2.126], "ωB97M-V_bond_orders": [0.16, 0.16, 0.16, 0.16, 0.16, 0.16]}], "ωB97M-V_charges_e": {"Co": 1.44, "H₂O, on average": 0.09}, "ωB97M-V_spin_on_the_centre": 2.8, "most_positive_proton": {"on": "O", "ωB97M-V_charge_e": 0.436, "B3LYP-D4_bond_length_Å": 0.971}, "ωB97M-V_levels_eV": {"highest filled": -10.672, "lowest empty": 0.311}, "ωB97M-V_dipole_D": 8.37, "ωB97M-V_SMD_solvation_energy_kJ_per_mol": -928.8, "B3LYP-D4_zero_point_energy_kJ_per_mol": 384.8, "B3LYP-D4_symmetric_stretch_of_the_bonds_to_the_centre_cm⁻¹": 346, "symmetry_number": 24, "searched": {"relaxations by the learned potential": 396, "constitutions ranked by DFT": 13, "forms that DFT began to relax": 12}, "other_forms": [{"form": "[Co(H₂O)₅]²⁺", "spin": "quartet", "shape": "trigonal bipyramidal", "donors": {"H₂O": 5}, "free_energy_above_it_with_no_outer_waters_kJ_per_mol": {"ωB97M-V": 27.5, "PBE0-D3(BJ)": 23.6, "r²SCAN-D4": 29.8, "LC-ωPBE-D3(BJ)": 21.7}}], "its_clusters_with_outer_waters": [{"hydrogen_bonds_given_to_the_outer_waters": 12, "hydrogen_bonds_taken_from_them": 6, "ωB97M-V_charge_on_them_e": 0.52, "B3LYP-D4_bonds_to_the_centre_Å": {"H₂O": [2.138, 2.142, 2.143, 2.153, 2.156, 2.156]}, "ωB97M-V_chemical_potential_less_that_with_no_outer_waters_kJ_per_mol": -12.3}, {"hydrogen_bonds_given_to_the_outer_waters": 12, "hydrogen_bonds_taken_from_them": 3, "ωB97M-V_charge_on_them_e": 0.63, "B3LYP-D4_bonds_to_the_centre_Å": {"H₂O": [2.072, 2.134, 2.137, 2.148, 2.15, 2.172]}, "ωB97M-V_chemical_potential_less_that_with_no_outer_waters_kJ_per_mol": -23.4}, {"hydrogen_bonds_given_to_the_outer_waters": 12, "hydrogen_bonds_taken_from_them": 4, "ωB97M-V_charge_on_them_e": 0.59, "B3LYP-D4_bonds_to_the_centre_Å": {"H₂O": [2.073, 2.13, 2.151, 2.156, 2.162, 2.167]}, "ωB97M-V_chemical_potential_less_that_with_no_outer_waters_kJ_per_mol": -14.9}]}, {"species": "C₂H₃O₂⁻", "spin": "singlet", "ωB97M-V_most_negative_donor's_charge_e": -0.8, "ωB97M-V_levels_eV": {"highest filled": -9.431, "lowest empty": 1.207}, "ωB97M-V_dipole_D": 5.56, "ωB97M-V_SMD_solvation_energy_kJ_per_mol": -301.2, "B3LYP-D4_zero_point_energy_kJ_per_mol": 126.5, "symmetry_number": 1, "searched": {"relaxations by the learned potential": 132, "constitutions ranked by DFT": 1, "forms that DFT began to relax": 1}, "its_clusters_with_outer_waters": [{"hydrogen_bonds_given_to_the_outer_waters": 0, "hydrogen_bonds_taken_from_them": 5, "ωB97M-V_charge_on_them_e": -0.38, "ωB97M-V_chemical_potential_less_that_with_no_outer_waters_kJ_per_mol": -10.3}, {"hydrogen_bonds_given_to_the_outer_waters": 0, "hydrogen_bonds_taken_from_them": 6, "ωB97M-V_charge_on_them_e": -0.39, "ωB97M-V_chemical_potential_less_that_with_no_outer_waters_kJ_per_mol": -15.6}, {"hydrogen_bonds_given_to_the_outer_waters": 0, "hydrogen_bonds_taken_from_them": 5, "ωB97M-V_charge_on_them_e": -0.39, "ωB97M-V_chemical_potential_less_that_with_no_outer_waters_kJ_per_mol": -14.6}]}, {"species": "[Co(C₂H₃O₂)(H₂O)₅]⁺", "spin": "quartet", "spins_tried": ["quartet"], "ωB97M-V_⟨S²⟩": 3.754, "coordination_number": 6, "shape": "octahedral", "opposite_each_other": ["H₂O and H₂O", "H₂O and H₂O", "H₂O and carboxyl O of C₂H₃O₂"], "bonds_to_the_centre": [{"donor": "carboxyl O of C₂H₃O₂", "B3LYP-D4_lengths_Å": [2.058], "ωB97M-V_bond_orders": [0.21]}, {"donor": "H₂O", "B3LYP-D4_lengths_Å": [2.112, 2.135, 2.14, 2.144, 2.15], "ωB97M-V_bond_orders": [0.17, 0.15, 0.15, 0.15, 0.15]}], "ωB97M-V_charges_e": {"Co": 1.42, "C₂H₃O₂": -0.75, "H₂O, on average": 0.07}, "ωB97M-V_spin_on_the_centre": 2.8, "most_positive_proton": {"on": "O", "ωB97M-V_charge_e": 0.433, "B3LYP-D4_bond_length_Å": 0.971}, "ωB97M-V_levels_eV": {"highest filled": -10.037, "lowest empty": 0.465}, "ωB97M-V_dipole_D": 15.59, "ωB97M-V_SMD_solvation_energy_kJ_per_mol": -367.7, "B3LYP-D4_zero_point_energy_kJ_per_mol": 453.3, "symmetry_number": 4, "searched": {"relaxations by the learned potential": 704, "constitutions ranked by DFT": 52, "forms that DFT began to relax": 22}, "other_forms": [{"form": "[Co(C₂H₃O₂)(H₂O)₄]⁺", "spin": "quartet", "shape": "octahedral", "donors": {"carboxyl O of C₂H₃O₂": 2, "H₂O": 4}, "free_energy_above_it_with_no_outer_waters_kJ_per_mol": {"ωB97M-V": -0.3, "PBE0-D3(BJ)": 1.8, "r²SCAN-D4": 2.9, "LC-ωPBE-D3(BJ)": -2.8}}, {"form": "[Co(C₂H₃O₂)(H₂O)₃]⁺", "spin": "quartet", "shape": "trigonal bipyramidal", "donors": {"carboxyl O of C₂H₃O₂": 2, "H₂O": 3}, "free_energy_above_it_with_no_outer_waters_kJ_per_mol": {"ωB97M-V": 16.7, "PBE0-D3(BJ)": 13.2, "r²SCAN-D4": 19.4, "LC-ωPBE-D3(BJ)": 7.4}}], "B3LYP-D4_harmonic_wavenumbers_cm⁻¹": "17 36 51 66 81 85 96 102 116 122 130 135 138 148 161 179 210 236 257 296 307 323 338 387 395 399 412 438 516 523 544 554 556 604 627 668 923 1013 1024 1046 1343 1404 1424 1449 1544 1579 1579 1581 1585 1602 2989 3043 3124 3161 3749 3750 3752 3753 3801 3824 3826 3828 3828", "B3LYP-D4_atoms_Å": "Co 0.000 0.000 0.000; O -0.009 -1.070 -1.758; C 0.983 -1.634 -2.335; C 0.666 -2.470 -3.555; O 2.175 -1.532 -1.940; H 0.052 -1.887 -4.259; H 1.579 -2.819 -4.054; H 0.066 -3.341 -3.243; O -0.065 1.164 1.795; O 2.108 0.048 0.129; O 0.109 -1.846 1.098; O -2.140 -0.130 0.021; O -0.111 1.852 -1.058; H -0.953 1.422 2.090; H 0.356 0.760 2.570; H 2.314 -0.540 -0.665; H 2.503 0.913 -0.058; H -0.694 -2.390 1.061; H 0.309 -1.749 2.043; H -2.603 0.711 -0.130; H -2.500 -0.743 -0.640; H -0.105 2.645 -0.498; H -0.880 1.951 -1.642", "its_clusters_with_outer_waters": [{"hydrogen_bonds_given_to_the_outer_waters": 9, "hydrogen_bonds_taken_from_them": 4, "ωB97M-V_charge_on_them_e": 0.32, "B3LYP-D4_bonds_to_the_centre_Å": {"carboxyl O of C₂H₃O₂": [2.095], "H₂O": [2.083, 2.129, 2.134, 2.157, 2.203]}, "ωB97M-V_chemical_potential_less_that_with_no_outer_waters_kJ_per_mol": -12.1}], "the_first_cluster's_B3LYP-D4_atoms_Å": "Co 0.000 0.000 0.000; O -0.159 -1.182 -1.723; C 0.701 -1.993 -2.220; C 0.270 -2.750 -3.456; O 1.848 -2.164 -1.740; H 0.077 -2.030 -4.267; H 1.036 -3.466 -3.778; H -0.676 -3.277 -3.256; O 0.093 1.255 1.752; O 2.109 -0.309 0.110; O -0.278 -1.722 1.221; O -2.172 0.336 -0.141; O 0.222 1.748 -1.110; H -0.731 1.791 1.804; H 0.166 0.711 2.573; H 2.187 -1.044 -0.565; H 2.601 0.474 -0.256; H -1.231 -1.984 1.230; H -0.044 -1.516 2.154; H -2.337 1.243 0.209; H -2.424 0.338 -1.092; H 0.067 2.634 -0.713; H -0.073 1.802 -2.049; O 3.132 -0.842 2.602; H 2.823 -0.652 1.682; H 3.735 -0.116 2.821; O -0.467 1.819 -3.751; H -0.893 2.649 -4.014; H -1.205 1.173 -3.635; O -0.084 4.294 -0.038; H 0.247 4.715 -0.871; H 0.711 4.141 0.517; O 6.082 1.883 -0.613; H 6.486 2.705 -0.291; H 6.404 1.201 -0.002; O 2.031 3.179 1.377; H 2.472 3.451 2.196; H 1.410 2.453 1.629; O -2.091 2.787 1.107; H -2.750 3.280 1.618; H -1.522 3.457 0.662; O 2.344 2.966 -3.159; H 1.599 2.396 -3.417; H 2.682 2.581 -2.314; O -2.259 -0.067 -2.884; H -2.881 -0.635 -3.362; H -1.514 -0.653 -2.579; O 3.322 1.962 -0.749; H 2.976 2.490 0.009; H 4.304 1.962 -0.662; O 0.893 5.192 -2.427; H 1.483 5.960 -2.402; H 1.467 4.432 -2.704; O -2.980 -2.056 0.954; H -2.911 -1.137 0.607; H -3.512 -1.985 1.761; O 0.632 -0.650 3.596; H 0.507 -0.804 4.544; H 1.605 -0.731 3.410"}], "run_times": ["a search by a learned potential (OrbMol-v2, with a cheap continuum), with single points by B3LYP-D4 in C-PCM water in PySCF, 6 runs (3 to 23 atoms): 18 to 766 s each on 8 vCPUs (AMD EPYC, Intel Xeon).", "relaxation of the likeliest forms by B3LYP-D4 in C-PCM water, in PySCF, 5 runs (20 to 23 atoms): 819 to 2,565 s each on 8 vCPUs (AMD EPYC, Intel Xeon).", "a search by a learned potential (OrbMol-v2, with a cheap continuum), with single points and forces by B3LYP-D4 in C-PCM water in PySCF, 3 runs (22 to 23 atoms): 264 to 620 s each on 8 vCPUs (AMD EPYC, Intel Xeon).", "relaxation of the likeliest forms by B3LYP-D4 in C-PCM water, in PySCF, 2 runs (3 to 7 atoms): 17 to 29 s each on 4 vCPUs (AMD EPYC).", "vibrations by B3LYP-D4 in C-PCM water, in PySCF, 2 runs (3 to 7 atoms): 5 to 31 s each on 4 vCPUs (AMD EPYC).", "def2-TZVPD single points in PySCF, in four functionals in SMD water, and in ωB97M-V also in C-PCM and a vacuum, 13 runs (3 to 23 atoms): 11 to 1,121 s each on 4 vCPUs (AMD EPYC).", "vibrations by B3LYP-D4 in C-PCM water, in PySCF, 5 runs (16 to 23 atoms): 251 to 765 s each on 16 vCPUs (AMD EPYC, Intel Xeon).", "a search of outer waters by a learned potential (OrbMol-v2, with a cheap continuum), 7 runs (43 to 59 atoms): 577 to 1,276 s each on 32 vCPUs (AMD EPYC).", "relaxation with outer waters by B3LYP-D4 in C-PCM water, in PySCF, 6 runs (43 to 55 atoms): 378 to 1,806 s each on 16 vCPUs (AMD EPYC, Intel Xeon).", "vibrations with outer waters by B3LYP-D4 in C-PCM water, in PySCF, 16 runs (43 to 59 atoms): 1,061 to 2,549 s each on 32 vCPUs (AMD EPYC, Intel Xeon).", "def2-TZVPD single points in PySCF, in three functionals in SMD water, 3 runs (55 atoms): 1,372 to 1,709 s each on 16 vCPUs (AMD EPYC).", "def2-TZVPD single points in PySCF, in three functionals in SMD water, 3 runs (43 atoms): 897 to 1,159 s each on 8 vCPUs (AMD EPYC).", "relaxation with outer waters by B3LYP-D4 in C-PCM water, in PySCF (59 atoms): 1,647 s on 32 vCPUs (Intel Xeon).", "def2-TZVPD single points in PySCF, in three functionals in SMD water (59 atoms): 1,177 s on 32 vCPUs (AMD EPYC)."]}